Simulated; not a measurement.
{"material": "amorphous Si₇₅La₂₅ oxide", "nominal_atomic_percent": {"La": 8.7, "O": 65.22, "Si": 26.09}, "how_its_cells_were_made": "The learned potential PET-MAD-S 1.6 cooled 6 melts of about 100 atoms (starting temperature 3300 to 4200 K) at 73 to 93 K/ps, with its pressure corrected to DFT's, to 45% of their starting temperature, and then to 300 K in a few ps. VASP, in r²SCAN+rVV10 without spin, then relaxed each glass's atoms and volume at 0 K. Springs kept the hot anions from pairing. So fast a quench leaves more disorder than a real glass has, and the composition may really crystallise or unmix.", "cell": "Number 5 of 6. One cell's values scatter about the glass's.", "atoms_in_the_cell": {"La": 10, "O": 67, "Si": 26}, "structure": {"method": "A learned potential's quench, last relaxed in r²SCAN+rVV10 by our DFT code.", "cubic_cell_side_angstrom": 11.437, "positions_angstrom": {"La": [[3.39, 1.32, 3.04], [4.86, 5.16, 1.24], [7.72, 7.56, 11.27], [5.12, 4.32, 5.48], [1.76, 2.47, 6.49], [8.28, 11.23, 0.52], [10.89, 1.46, 3.57], [5.33, 5.46, 8.94], [2.49, 8.07, 3.04], [10.65, 5.83, 4.45]], "O": [[11.07, 7.99, 3.34], [1.4, 2.8, 4.04], [10.41, 2.94, 1.37], [7.67, 3.93, 9.31], [8.18, 3.53, 6.79], [4.11, 9.27, 1.75], [10.55, 10.32, 4.54], [10.37, 4.43, 9.49], [6.01, 6.26, 10.9], [0.91, 9.76, 6.67], [6.38, 8.29, 3.48], [9.2, 1.21, 6.18], [9.44, 2.33, 10.52], [2.24, 10.09, 9.04], [7.94, 3.56, 2.29], [11.36, 9.5, 9.98], [5.63, 5.68, 3.59], [6.47, 10.63, 2.36], [3.48, 7.3, 4.87], [2.01, 7.89, 10.52], [7.28, 2.43, 4.62], [7.94, 6.59, 4.53], [3.58, 3.84, 3.11], [1.36, 4.5, 8.54], [1.63, 10.24, 0.24], [5.94, 1.94, 2.43], [5.71, 3.29, 7.75], [4.67, 0.31, 0.93], [8.63, 6.76, 9.28], [8.86, 9.74, 10.32], [2.8, 4.25, 5.53], [0.89, 5.57, 10.97], [8.75, 9.36, 2.76], [6.34, 9.66, 0.11], [0.08, 4.47, 6.34], [4.19, 11.11, 4.3], [1.63, 10.0, 4.07], [9.99, 11.38, 8.52], [7.75, 1.49, 8.33], [10.9, 10.3, 1.9], [0.68, 0.67, 5.47], [11.01, 0.61, 0.11], [8.58, 1.06, 2.7], [4.05, 5.99, 7.13], [6.92, 1.44, 11.43], [3.03, 11.22, 6.85], [11.12, 6.49, 8.22], [7.43, 10.37, 4.79], [2.83, 6.5, 1.21], [4.05, 1.79, 5.7], [7.34, 6.48, 1.85], [1.39, 5.52, 3.62], [3.45, 5.55, 10.33], [9.87, 8.77, 8.03], [5.53, 10.83, 6.55], [9.77, 3.24, 4.59], [1.28, 0.79, 2.02], [1.58, 6.61, 6.61], [9.12, 6.78, 6.64], [6.9, 8.37, 6.4], [0.64, 2.92, 10.65], [7.95, 10.54, 7.32], [9.98, 5.33, 2.41], [3.25, 8.54, 7.2], [4.69, 2.97, 0.4], [6.61, 5.79, 6.71], [8.79, 4.69, 0.12]], "Si": [[7.23, 9.65, 3.38], [10.36, 9.38, 3.19], [0.66, 10.49, 5.23], [3.14, 7.09, 6.41], [8.75, 0.46, 7.58], [4.28, 0.15, 5.82], [0.5, 4.41, 9.94], [6.82, 6.72, 3.32], [8.65, 2.64, 5.54], [10.82, 2.21, 11.38], [9.02, 3.9, 10.17], [7.46, 2.18, 2.99], [2.25, 4.23, 3.97], [6.88, 9.98, 6.26], [0.68, 5.53, 7.39], [9.66, 7.17, 8.14], [2.33, 6.39, 11.11], [2.37, 9.85, 7.44], [9.27, 4.2, 1.61], [7.57, 6.89, 6.12], [0.6, 11.15, 1.07], [5.28, 10.18, 1.22], [5.57, 1.71, 0.77], [9.99, 9.86, 9.19], [1.48, 9.38, 10.28], [7.24, 3.0, 8.02]]}}, "density": {"method": "The volume that VASP's r²SCAN+rVV10 gave after the learned potential's quench.", "known_error": "It was 4% from the measured density (root mean square) in 45 oxide glasses and dense films.", "g_per_cm3": 3.54}, "thermal_conductivity": {"method": "Calculated by the harmonic theory of Allen and Feldman, in r²SCAN+rVV10 without spin, by our plane-wave PAW DFT code. That relaxed the cell's atoms again at its volume, to 0.003 eV/Å, and found its force constants by perturbation theory, at 500 eV and Γ. They were interpolated to 4×4×4 wavevectors, with the long-ranged forces of the Born charges. A mode's diffusivity sums its couplings to the others by the heat flux, and we gave that sum's delta function a Gaussian's standard deviation of 1.3 meV, which is four spacings of the lower half of the modes. The modes have Bose–Einstein statistics, and the structure is frozen at every temperature. Anharmonicity, the long free paths of sound waves, any electrons' heat and a film's interfaces are left out.", "known_error": "It usually reads low, and it failed its check on films. For about 55 bulk oxide glasses at room temperature, it gave a median 0.8 of the measured value, and 0.65 to 1.1 for eight in ten. About a quarter of those were measured as diffusivities, which we multiplied by our own heat capacities. For 19 oxide and nitride films the median was 0.8 too, but that range was 0.5 to 1.6, and it predicted the changes between one laboratory's films no better than assuming none. In–Zn and In–Ga–Zn oxides read 0.45 to 0.75, and no oxide of Hf or Zr could be checked. Other temperatures are nearly unchecked, and the cold values can be much lower still, as Si₃N₄'s was at 100 K.", "cautions": ["Some of these results are doubtful; see the notes after them."], "at_300_k_w_per_m_k": 0.657, "along_x_y_and_z_at_300_k_w_per_m_k": [0.574, 0.688, 0.71], "by_temperature_w_per_m_k": {"100 K": 0.356, "150 K": 0.472, "200 K": 0.553, "250 K": 0.612, "300 K": 0.657, "400 K": 0.721, "500 K": 0.761, "600 K": 0.788}, "notes_on_the_results": {"cautions": ["In this cell, some interpolated modes away from Γ are imaginary, and are left out."]}}, "dielectric_response": {"method": "Perturbation theory in r²SCAN+rVV10 by our DFT code, on a shifted 2×2×2 mesh, with the ions' part from the harmonic modes at Γ. One soft mode can dominate that part in a cell.", "known_error": "These weren't themselves checked against measurements. In 356 oxide cells both constants were a median 2% above those of a method in VASP, whose static constant erred by about 25% against measured oxides. That one was 1.6 to 1.8 times too high for five of nine films with much La or Zr, and only 0.4 to 0.6 of the four highest measured constants, those of Nb₂O₅, SrTa₂O₆, LaLuO₃ and a bismuth borate.", "electronic_dielectric_constant": 2.73, "static_dielectric_constant": 12.9, "mean_born_charges_e": {"La": 3.86, "O": -1.83, "Si": 3.22}}, "run_times": ["r²SCAN+rVV10 relaxation, perturbation theory with a field and Allen–Feldman sums in our DFT code (103 atoms): 667 s on 16 vCPUs (AMD EPYC)."]}